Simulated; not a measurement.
{"step": "CH2C(O)CHCHCHCH* + O* → CH2C(O)CHCHCHC* + OH*", "face": "Pt(111)", "about": "Part of a network of reactions for the thermal atomic layer deposition of Pt on itself. The slab was cut from the crystal at rev-vdW-DF2's lattice (a = 3.954 Å), and is 6.8 Å thick, with its lowest 50% of atoms held. In rev-vdW-DF2's tests of this slab with Cl, CO and an adatom, a finer k-mesh than the energies' moved an energy of adsorption by up to 0.02 eV (1.5%), a wider cell (where the site was the same) by 0.03 eV (1.7%), and more held layers by 0.04 eV (2.7%), where the percentages are of those energies' mean size.", "method": "Plane-wave PAW DFT in our DFT code. rev-vdW-DF2 made the structures and vibrations, from starts that learned potentials proposed, and r²SCAN+rVV10, optB88-vdW and RPBE are single points on those structures. optB88-vdW is close kin to rev-vdW-DF2, so their agreement shows little, and RPBE has no dispersion, so it binds large fragments too weakly. A star marks what is adsorbed. Each fragment is alone in its cell on a clean face, where a film that grows is crowded and rough. Energies are electronic, with no zero-point energy unless they say so. The slab is Pt76, with its lowest 38 atoms held, in a cell of 1.29 nm² by 22.5 Å, with a dipole correction. Its k-mesh is 2×2 shifted for structures and 3×3 shifted for energies, which are extrapolated from a Gaussian smearing of 0.2 eV. Each energy had a search for lower electronic states. rev-vdW-DF2's also tested for a magnet, and the other methods have spin only where it found one. Wavenumbers are with the slab held still, so by the reduced mass the stretch of a bond to one of its atoms is too low, by up to about half where that atom is much the lighter. Reactants and products are each at their lowest found, and apart, from runs that aren't among those timed here. Atoms count as bonded within 1.22 times the sum of their covalent radii plus 0.1 Å, and hollows of different stacking aren't told apart.", "search": "The learned potential PET-MAD began 18 scans and 40 guesses with the bonds half made, and refined the lowest, which it also tried at 24 other places. Another learned potential climbed from 32 copies of the lowest tops. DFT tried 3 of the lowest paths, and a lower one may exist. Moves between sites and conformers are taken to be faster than the step. One calculator jumped between all these structures, which is the likely cause of any warning on its trajectory's energy.", "known_errors": ["Against 15 barriers of small molecules on Ru, Rh, Ir and NiAl, derived from measurements (three are those of functionals that match molecular beams, one of them RPBE), the mean absolute error was 0.41 eV (46% of the mean size) in rev-vdW-DF2, 0.50 (55%) in r²SCAN+rVV10, 0.35 (39%) in optB88-vdW and 0.16 (18%) in RPBE. On average rev-vdW-DF2 put the 7 from the gas 0.56 eV (77%) too low, the 5 splittings on the surface 0.29 eV (31%) too low and the 3 recombinations 0.28 eV (22%) too high. In rev-vdW-DF2, 29 differences between them of over 0.2 eV (0.87 on average) were 58% off, and 86% had the right sign. So rev-vdW-DF2 missed our pass mark (0.2 eV and 25%, with differences under 50% off and 85% right in sign). RPBE met it. Trends between faces are barely tested. No measured case had a halogen, a precursor or a large ligand, or was on Mo or a silicide.", "A random 162 steps were searched again on PET-MAD alone, about three times as hard and from another seed. In rev-vdW-DF2 its top was over 0.1 eV lower (about 14% of a typical barrier) in 24, and that much higher in 11. Only 10 of the lower ones were converged saddles that lead to the products, and those were at most 0.5 eV lower.", "As a test of the program alone, VASP made r²SCAN+rVV10 single points on the same structures for 1099 steps of smaller fragments without spin. Its barriers differed from our DFT code's by a mean 0.004 eV (0.6% of their mean size), and by at most 0.03."], "outcome": "The top is a saddle that was converged on DFT's forces, with a negative curvature along its mode. DFT relaxations from its two sides gave the structures before and after it. Those could stop at 0.05 eV/Å, so either may be a shelf and no true minimum.", "top_above_the_reactants_eV": {"rev-vdW-DF2": 1.46, "r²SCAN+rVV10": 1.49, "optB88-vdW": 1.53, "RPBE": 1.66, "range": "0.20 eV, 13% of their mean size (0.07 eV without RPBE)"}, "reaction_energy_eV": {"rev-vdW-DF2": 0.16, "r²SCAN+rVV10": 0.03, "optB88-vdW": 0.23, "RPBE": 0.31, "range": "0.28 eV, 153% of their mean size (0.20 eV without RPBE)", "signs": "too near zero to tell"}, "rates": {"about": "By transition-state theory, at kT/h over the highest in free energy of the top and the two sides, with no tunnelling, diffusion or count of equivalent paths. Where two fragments meet, a constant is per site, and is to be multiplied by both coverages. The adsorbate's atoms vibrate harmonically on a rigid slab, with imaginary modes and those under 50 cm⁻¹ raised to that, which understates the entropy of what is loosely bound.", "°C": [200, 300, 400], "forward": {"rev-vdW-DF2_zero_point_change_to_the_top_eV": -0.14, "rev-vdW-DF2_prefactor_over_the_top_at_300_°C_per_s": "5.1e+12", "log10_rate_constant_per_s": {"rev-vdW-DF2": [-1.4, 1.1, 2.9], "r²SCAN+rVV10": [-1.7, 0.9, 2.7], "optB88-vdW": [-2.1, 0.5, 2.3], "RPBE": [-3.5, -0.6, 1.4], "range": [2.1, 1.7, 1.5], "range_without_RPBE": [0.7, 0.6, 0.6]}}, "backward": {"rev-vdW-DF2_zero_point_change_to_the_top_eV": -0.13, "rev-vdW-DF2_prefactor_over_the_top_at_300_°C_per_s": "2.5e+12", "log10_rate_constant_per_s": {"rev-vdW-DF2": [-0.1, 2.1, 3.7], "r²SCAN+rVV10": [-1.8, 0.7, 2.5], "optB88-vdW": [-0.1, 2.1, 3.7], "RPBE": [-0.6, 1.7, 3.3], "range": [1.7, 1.4, 1.2], "range_without_RPBE": [1.7, 1.4, 1.2]}}}, "in_rev-vdW-DF2": {"apart": {"CH2C(O)CHCHCHCH*": "C to 2 Pt; C to 1 Pt (×4)", "O*": "O to 3 Pt", "CH2C(O)CHCHCHC*": "C to 3 Pt; C to 1 Pt (×4); O to 1 Pt", "OH*": "O to 2 Pt"}, "along_the_path": {"before": {"eV_against_the_top_on_the_structures_mesh": -1.07, "parting_C1–H2_Å": 1.1, "forming_H2–O14_Å": 2.34, "bonded": "C to 2 Pt; C to 1 Pt (×4); O to 1 Pt; O to 3 Pt"}, "top": {"eV_against_the_top_on_the_structures_mesh": 0.0, "parting_C1–H2_Å": 1.36, "forming_H2–O14_Å": 1.28, "bonded": "C to 2 Pt; C to 1 Pt (×4); O to 1 Pt; O to 2 Pt"}, "after": {"eV_against_the_top_on_the_structures_mesh": -1.13, "parting_C1–H2_Å": 2.79, "forming_H2–O14_Å": 0.98, "bonded": "C to 3 Pt; C to 1 Pt (×4); O to 1 Pt; O to 2 Pt"}}, "at_the_top": {"bonds_to_the_slab_Å": {"C1–Pt(s)": [2.01, 2.08], "C3–Pt(s)": [2.27], "C5–Pt(s)": [2.19], "C7–Pt(s)": [2.12], "C10–Pt(s)": [2.13], "O13–Pt(s)": [2.19], "O14–Pt(s)": [2.04, 2.09]}, "own_bonds_Å": {"C1–H2": 1.36, "C1–C3": 1.44, "C3–C5": 1.43, "C5–C7": 1.49, "C7–C9": 1.49, "C9–C10": 1.46, "C9–O13": 1.29}, "bader_charge_e": -0.82, "bader_charges_e": {"C1": -0.3, "C3": -0.05, "C5": -0.05, "C7": -0.06, "C9": 0.76, "C10": -0.07, "O13": -1.05, "O14": -0.79}, "work_function_eV": {"clean": 5.95, "with_it": 5.19}, "d_band_centre_of_the_bonded_atoms_when_clean_eV": -2.18, "largest_move_of_a_slab_atom_Å": 0.25, "wavenumbers_cm-1": "1517i 127 135 195 221 242 308 330 374 390 409 417 446 484 504 550 575 648 661 776 827 853 882 937 950 994 1007 1089 1124 1134 1211 1265 1327 1347 1368 1391 1414 2989 3000 3011 3039 3073", "structure_Å": "C1 0.00 0.00 1.49; H2 -0.01 1.33 1.80; C3 -0.23 -1.27 2.12; H4 0.62 -1.70 2.66; C5 -1.44 -2.04 2.20; H6 -1.34 -2.99 2.72; C7 -2.85 -1.58 2.08; H8 -3.12 -0.65 2.62; C9 -3.81 -2.71 2.20; C10 -5.26 -2.52 2.24; H11 -5.60 -1.54 2.57; H12 -5.80 -3.36 2.69; O13 -3.34 -3.91 2.15; O14 0.05 2.58 1.54; Pt(s) -1.13 0.49 -0.10; Pt(s) 1.54 -0.35 0.14; Pt(s) -0.67 -2.34 0.17; Pt(s) -3.29 -1.11 0.06; Pt(s) -5.58 -2.68 0.14; Pt(s) -2.92 -3.99 0.01; Pt(s) 1.40 2.45 0.02; Pt(s) -1.29 3.36 0.13"}}, "run_times": ["a search for a fragment's poses with the learned potential PET-MAD (89 atoms): 832 s on 16 vCPUs (AMD EPYC).", "a search for a step's saddles with the learned potential PET-MAD (90 atoms): 1,002 s on 16 vCPUs (Intel Xeon).", "rev-vdW-DF2 search for a saddle and its ends in our DFT code, with the learned potential PET-MAD choosing the steps (90 atoms): 3,496 s on 16 vCPUs (Intel Xeon).", "rev-vdW-DF2 relaxation of a slab in our DFT code (76 atoms): 85 s on 16 vCPUs (Intel Xeon).", "rev-vdW-DF2 single point on a slab in our DFT code, with a search for lower electronic states, 3 runs (76 to 90 atoms): 46 to 574 s each on 16 vCPUs (AMD EPYC, Intel Xeon).", "r²SCAN+rVV10 single point on a slab in our DFT code, with a search for lower electronic states, 2 runs (76 to 90 atoms): 208 to 405 s each on 16 vCPUs (AMD EPYC, Intel Xeon).", "optB88-vdW single point on a slab in our DFT code, with a search for lower electronic states, 2 runs (76 to 90 atoms): 66 to 71 s each on 16 vCPUs (AMD EPYC).", "RPBE single point on a slab in our DFT code, with a search for lower electronic states, 2 runs (76 to 90 atoms): 78 to 138 s each on 16 vCPUs (AMD EPYC, Intel Xeon).", "searches for saddles and their ends with a learned potential, and not DFT (90 atoms): 21 s on one shared H100.", "rev-vdW-DF2 force constants of an adsorbate by finite differences in our DFT code, 3 runs (90 atoms): 560 to 1,337 s each on 16 vCPUs (AMD EPYC, Intel Xeon)."]}